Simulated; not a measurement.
{"formula": "Ba2LaSbO6", "space_group": "R-3", "property": "doping limits", "method": {"name": "r²SCAN supercells of the charged native defects, at one k-point, corrected for their size, and set against HSE06's band edges", "program": "VASP 6.6.1, with our DFT code for the band edges and the permittivity, and pydefect 0.10.1 for the correction", "known_error": "Where two crystals' limits differed by 0.75 eV or more, the one with the lower value had reached the higher measured carrier density in 26 of 26 p-type pairs, mostly against three oxides, and 36 of 47 n-type ones, and in wide gaps the limits can be too hopeful by 0.7 eV or more."}, "notes": ["The limits are from vacancies of Ba, La, Sb and O; interstitial Ba, La, Sb and O; the antisites O on Ba, O on La, O on Sb, Ba on O, La on O, La on Ba, Sb on O, Sb on Ba, Sb on La, Ba on La and La on Sb. Net charges are in brackets, with any spin. With its electrons paired, each is taken at its usual charges, or, if it has none, at growing charges of both signs, up to one that is too great for it, and beyond 4 only as far as its ions' full charges lead. Unpaired electrons are tried where one of those states has a level for them. A listed state needn't be the defect's stable one anywhere in the gap, and at a high charge may include carriers that the host traps beside it. The supercell has 60 atoms, and its images lie 10.5 Å apart. There, at one mean-value k-point, away from Γ, VASP relaxed 114 defect structures with PBEsol, and then, with r²SCAN, each defect's best at each charge that it held. A relaxation stops, often at its first step in the second functional, once it is predicted to gain under 4 meV more in the first or 8 meV in the second, and that gain is counted. One that runs out of steps may have up to 50 meV left. The size correction (after Kumagai and Oba) uses a static permittivity of 20 to 27 by axis.", "A limit is the Fermi level at which the first of these native defects costs nothing, and says nothing of whether a dopant dissolves or is shallow.", "The remaining notes are on the crystal's structure and ground state.", "The gap in r²SCAN is typically 20 to 30% too narrow, by our tests."], "caution": "Some of these results are doubtful; see the notes after them.", "structure": {"cell": {"a": 6.14, "c": 14.852}, "sites": [["Ba", "6c", 0, 0, 0.2517], ["La", "3a", 0, 0, 0], ["Sb", "3b", 0, 0, 0.5], ["O", "18f", 0.031, 0.4669, 0.2441]], "relaxed_in": "r²SCAN", "starting_structure": "a calculated one from the Materials Project"}, "values": {"host_band_gap_eV": 5.85, "p_type_limit_above_valence_band_eV": 1.12, "n_type_limit_below_conduction_band_eV": 1.8, "growth_for_these_limits": "the best for each doping"}, "ground_state": {"method": "r²SCAN", "program": "our DFT code", "energy_above_hull_meV_per_atom": 0, "magnetic_order": "none"}, "notes_on_the_results": {"notes": ["Aligned by the mean electrostatic potential, HSE06's valence-band top lies 0.77 eV below r²SCAN's, and its conduction-band bottom 0.24 eV above r²SCAN's, whose gap is 4.85 eV with the supercell's settings. These values leave out spin–orbit coupling, which hardly changes the ground state's gap. The chemical potentials are bounded by the crystal's competing phases, calculated in our DFT code with r²SCAN at 0 K, and by O₂ at 1000 K and 1 bar, with free energies from CODATA and the NIST-JANAF tables. Any lower form of its own formula is ignored.", "p-type limit: 1.12 eV, counted from the valence-band top into the gap. With the Fermi level there, the O vacancy (2+) costs nothing. This is in the growth that favours p-type doping most, with chemical potentials, counted from the elements at 0 K, of −4.42 eV for Ba, −7.60 eV for La, −5.59 eV for Sb and −1.10 eV for O, in equilibrium with O₂ gas at 1000 K and 1 bar, solid BaO from the Materials Project and solid BaLa₂O₄ from the Materials Project.", "In that growth, with the Fermi level at the valence-band top, the formation energies, in the order in which the donors would pin it, are −2.23 eV for the O vacancy (2+), −0.77 eV for La on Ba (+), −1.23 eV for Sb on La (2+), −1.05 eV for Sb on La (3+, spin 1/2), 0.34 eV for La on O (5+), 0.70 eV for interstitial Sb (5+), 0.76 eV for Sb on Ba (3+), 1.23 eV for interstitial La (3+), 2.72 eV for Sb on O (5+), 2.35 eV for O on Sb (4+, spin 1/2), 2.40 eV for La on O (4+, spin 1/2), 2.92 eV for interstitial Sb (4+, spin 1/2), 0.76 eV for the O vacancy (+, spin 1/2), 3.87 eV for Sb on O (4+, spin 1/2), 2.93 eV for O on Sb (3+), 3.29 eV for Ba on O (3+, spin 1/2), 3.52 eV for interstitial Sb (3+), 2.59 eV for interstitial Ba (2+), 2.97 eV for Sb on Ba (2+, spin 1/2), 4.02 eV for O on Sb (2+, spin 1/2), 2.15 eV for Sb on La (+, spin 1/2), 6.45 eV for Sb on O (3+), 4.84 eV for O on La (2+, spin 1/2), 5.45 eV for interstitial La (2+, spin 1/2), 5.90 eV for Ba on O (2+), 6.29 eV for interstitial Sb (2+, spin 1/2), 3.73 eV for Sb on Ba (+), 8.88 eV for Sb on O (2+, spin 1/2), 5.22 eV for O on La (+), 6.73 eV for O on Sb (+, spin 1), 7.23 eV for interstitial Ba (+, spin 1/2), 9.93 eV for Ba on O (+, spin 1/2) and 10.77 eV for Sb on O (+). Where a defect costs more at a greater charge, by these energies it never takes that charge with the Fermi level in the gap. For Ba on O (4+), La on O (+) and La on O (3+) there is only a rough estimate from PBEsol, by which each would pin the Fermi level later. Around the O vacancy (2+), its nearest Sb (at first 2.00 Å away) moves about 0.05 Å outwards, and its nearest La (at first 2.37 Å away) moves about 0.05 Å outwards.", "n-type limit: 1.80 eV, counted from the conduction-band bottom into the gap. With the Fermi level there, the La vacancy (3−) costs nothing. This is in the growth that favours n-type doping most, with chemical potentials, counted from the elements at 0 K, of −2.40 eV for Ba, −4.40 eV for La, −0.18 eV for Sb and −3.21 eV for O, in equilibrium with solid La₂O₃ from the Materials Project, solid BaLa₂O₄ from the Materials Project and solid Ba₃Sb₄O from the Materials Project.", "In that growth, with the Fermi level at the conduction-band bottom, the formation energies, in the order in which the acceptors would pin it, are −5.40 eV for the La vacancy (3−), −3.23 eV for the Ba vacancy (2−), −2.91 eV for La on Sb (2−), −1.35 eV for Ba on La (−), −4.88 eV for O on Ba (4−), −5.33 eV for the Sb vacancy (5−), −1.60 eV for interstitial O (2−), −2.14 eV for interstitial O (3−, spin 1/2), −2.07 eV for O on Ba (3−, spin 1/2), −1.83 eV for the Sb vacancy (4−, spin 1/2), −1.20 eV for O on La (3−), −1.52 eV for O on La (4−, spin 1/2), −1.34 eV for O on Sb (7−), −0.78 eV for O on Sb (6−, spin 1/2), −0.43 eV for O on Sb (5−), 0.07 eV for the La vacancy (2−, spin 1/2), 0.91 eV for O on Ba (2−), 2.07 eV for O on Sb (4−, spin 1/2), 2.60 eV for O on La (2−, spin 1/2), 2.68 eV for Sb on O (2−, spin 1/2), 1.41 eV for La on Sb (−, spin 1/2), 4.51 eV for O on Sb (3−), 1.72 eV for interstitial O (−, spin 1/2), 8.10 eV for La on O (3−), 3.14 eV for Sb on O (−), 7.81 eV for O on Sb (2−, spin 1/2), 8.84 eV for La on O (2−, spin 1/2), 5.11 eV for O on Ba (−, spin 1/2), 7.07 eV for O on La (−) and 11.64 eV for O on Sb (−, spin 1). For a lower form of O on Ba (2−), O on La (5−), Ba on O (2−), Ba on O (4−), La on O (−), La on O (4−) and Sb on O (3−) there is only a rough estimate from PBEsol, by which each would pin the Fermi level later. Around the La vacancy (3−), its 6 nearest O (at first 2.37 Å away) move about 0.05 Å outwards.", "HSE06 often falls short in a gap this wide. DD-RSH-CAM, a hybrid whose exact exchange follows the crystal's screening in r²SCAN, puts the band edges 7.2 eV apart, by our DFT code and without spin–orbit coupling. In oxides that is often 0.5 eV or more too wide. With its edges in place of HSE06's, the same defects would give a p-type limit of 2.03 eV and an n-type limit of 2.27 eV. In our tests on four oxides and nitrides, published n-type limits lay within about 0.2 eV of DD-RSH-CAM's, and three p-type ones between the two hybrids'.", "O on Ba (2+), O on La (3+) and Sb on O (7+) are left out, since each doesn't hold that charge here, and takes electrons from the valence band or from distant atoms. Whether a defect holds a charge was tested only in PBEsol or r²SCAN, so a state that is left out might be held with the Fermi level between r²SCAN's band edge and HSE06's. A hole or an electron in a wide orbital that is made of a band's own states is taken to move with that band's edge from r²SCAN to HSE06. The formation energies above include that change, which is 0.77 eV for O on La (2+, spin 1/2), 0.77 eV for Sb on La (3+, spin 1/2) and 0.77 eV for the La vacancy (2−, spin 1/2)."]}, "run_times": {"this_property": ["Our DFT code, r²SCAN single point (10 atoms, 4×4×4 k-mesh): 7 s on 4 vCPUs (AMD EPYC).", "Our DFT code, HSE06 single point with band energies (10 atoms, 3×3×3 k-mesh, bands at 1 k-point): 16 s on 16 vCPUs (AMD EPYC).", "Our DFT code, r²SCAN single point with band energies (10 atoms, 5×5×5 k-mesh, bands at 4 k-points): 10 s on 4 vCPUs (AMD EPYC).", "Our DFT code, r²SCAN DFPT Γ-point phonons, permittivity and Born charges with their ground state (10 atoms, 4×4×4 k-mesh, further k-points of its own for the field's response): 22 s on 16 vCPUs (AMD EPYC).", "pydefect, finite-size charge corrections, 180 runs: 2 to 3 s each on 4 vCPUs, summing to 7.0 min.", "Our DFT code, r²SCAN DFPT permittivity and Born charges with their ground state (10 atoms, 4×4×4 k-mesh, further k-points of its own for the field's response): 11 s on 16 vCPUs (AMD EPYC).", "Our DFT code, RPA@r²SCAN dielectric matrix at one q-point with its ground state (10 atoms, 4 k-points, 674 empty bands, 150 eV screening cutoff): 10 s on 16 vCPUs (AMD EPYC).", "Our DFT code, DD-RSH-CAM single point (10 atoms, 3×3×3 k-mesh): 22 s on 16 vCPUs (AMD EPYC).", "Our DFT code, DD-RSH-CAM's screened stand-in single point with band energies (10 atoms, 3×3×3 k-mesh, bands at 1 k-point): 28 s on 16 vCPUs (AMD EPYC).", "Its runs, timed or not, include those on the perfect crystal, and any on an element, but not those behind its hull of competing phases."]}}